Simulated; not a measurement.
{"formula": "KBeCrS3", "space_group": "Cmcm", "property": "relaxed structure and formation energy", "method": {"name": "r²SCAN", "program": "dft", "known_error": "On compounds other than oxides and halides in our tests, it missed measured formation enthalpies by 0.06 eV per atom and volumes by 1.6% on average. Its competing phases and elements may have used any of our builds. Put on one zero, their energies agreed within 0.13 meV per atom in nine of ten, but about one magnetic run in fifty ended in another state."}, "notes": ["A learned potential took the relaxation's first steps, and DFT finished it. No distortion of lower symmetry was looked for, except any that an order of spins or orbitals brings, so the crystal may be unstable against one.", "The hull is built from a list of measured and predicted phases of these elements, in the same method. Most of those were relaxed by a learned potential and then loosely by DFT, which in a few left the potential's cell as it was.", "In our tests the cohesive energies of 22 transition metals missed by 0.4 eV per atom on average, and a compound carries its elements' errors in proportion.", "A label such as S1 counts that element's sites, in the structure's order.", "Our list of phases has no other structure of this formula, so none was compared.", "r²SCAN can choose the wrong magnetic order, or give one to a crystal that really has none."], "caution": "Some of these results are doubtful; see the notes after them.", "structure": {"cell": {"a": 3.561, "b": 14.018, "c": 9.373}, "sites": [["K", "4c", 0, 0.2574, 0.25], ["Be", "4c", 0, 0.5347, 0.25], ["Cr", "4a", 0, 0, 0], ["S", "4c", 0, 0.9455, 0.25], ["S", "8f", 0, 0.3894, 0.5602]], "relaxed_in": "r²SCAN", "before_relaxation": {"source": "a calculated one from the Open Quantum Materials Database", "space_group": "Cmcm", "cell": {"a": 3.564, "b": 14.144, "c": 9.328}, "sites": [["K", "4c", 0, 0.2562, 0.25], ["Be", "4c", 0, 0.5323, 0.25], ["Cr", "4a", 0, 0, 0], ["S", "4c", 0, 0.9443, 0.25], ["S", "8f", 0, 0.391, 0.5601]]}}, "values": {"formation_energy_eV_per_atom": -1.249, "energy_above_hull_meV_per_atom": 0, "cohesive_energy_eV_per_atom": 4.08, "band_gap_eV": 1.64, "gap_is_direct": false, "least_direct_gap_eV": 1.73, "density_g_per_cm3": 2.79, "volume_Å3_per_atom": 19.49, "magnetic_order": "antiferromagnetic", "kind_of_order_is_decided_in_this_method": true, "net_moment_μB_per_formula_unit": 0.0, "dimensions_of_bonding": 3, "is_polar": false, "nearest_neighbours_Å": {"Be–S": 2.07, "Cr–S": 2.43, "K–S": 3.18}, "neighbours": {"K": "8 S (2 at 3.18, 4 at 3.25 and 2 at 3.45 Å)", "Be": "4 S (2 at 2.07 and 2 at 2.18 Å) [BeS₄ tetrahedron, angles 107 to 118°]", "Cr": "6 S (4 at 2.43 and 2 at 2.46 Å) [CrS₆ octahedron, angles 86 to 94°]", "S1": "2 Be at 2.18 Å (110° apart), 2 Cr at 2.46 Å and 2 K at 3.18 Å", "S2": "1 Be at 2.07 Å, 2 Cr at 2.43 Å and 3 K (2 at 3.25 and 1 at 3.45 Å)"}, "shortest_distances_of_other_pairs_Å": {"Be–Cr": 2.98, "K–K": 3.56, "Be–Be": 3.56, "Cr–Cr": 3.56, "K–Be": 3.59}, "lowest_mixture_of_other_formulas": [{"formula": "KCrS2", "space_group": "R-3m", "share_of_atoms": 0.667, "formation_energy_eV_per_atom": -1.262, "structure_is_from": "the Materials Project"}, {"formula": "BeS", "space_group": "F-43m", "share_of_atoms": 0.333, "formation_energy_eV_per_atom": -1.222, "structure_is_from": "the Materials Project"}], "energy_above_that_mixture_meV_per_atom": 0}, "notes_on_the_results": {"notes": ["Through its 4 S, Be shares edges with 4 Cr, and corners with 2 Be (Be–S–Be 110°). Through its 6 S, Cr shares edges with 4 Be and 2 Cr, and corners with 2 Cr (Cr–S–Cr 144°). That count leaves out K.", "The formation energy is relative to bcc K, hcp Be, antiferromagnetic bcc Cr and orthorhombic S₈.", "The relaxed crystal is itself among the listed phases, one from OQMD.", "The band gap is indirect, from Γ to the zone-boundary point k = (0.5, 0.5, 0). The least direct gap lies at Γ. Here k is in the reciprocal axes of the conventional cell.", "Without a U, the gap in r²SCAN of a compound with moments on an open d shell can be several times too narrow."]}, "run_times": {"relaxation_and_ground_state": ["The learned potential PET-OMat, first guess at the structure, which DFT may not use (12 atoms): 9 s on 4 vCPUs (AMD EPYC).", "r²SCAN single point, 11 runs: from 9 s (12 atoms, 40 k-points, light settings) to 29 s (12 atoms, 144 k-points, spin-polarised, light settings) on 4 vCPUs (Intel Xeon), summing to 2.9 min.", "r²SCAN single point, 7 runs (spin-polarised): from 5 s (24 atoms, 30 k-points, light settings) to 21 s (48 atoms, 36 k-points, light settings) on 16 vCPUs, summing to 87 s.", "r²SCAN relaxation (12 atoms, 40 k-points, spin-polarised, 6 steps): 7 s on 16 vCPUs (AMD EPYC).", "r²SCAN single point with band energies, 2 runs (12 atoms, 180 k-points, spin-polarised): 12 s (bands at 38 k-points) and 13 s (bands at 109 k-points) on 16 vCPUs (AMD EPYC).", "Together these used 44 vCPU-minutes."]}}